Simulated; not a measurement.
{"formula": "GaAlSb2", "space_group": "R3m", "property": "point defect", "of": {"defect": "Al vacancy"}, "method": {"name": "HSE06 supercell at one k-point, with the atoms held where r²SCAN+rVV10 left them after a search in PBEsol, and corrected for its size", "program": "VASP 6.6.1, with our DFT code for the band gap and the permittivities, and pydefect 0.10.1 for the correction", "known_error": "This sort of defect wasn't checked systematically, but donors' levels deeper than 0.1 eV were 0.3 eV from measured ones on average, and anion vacancies' 0.5 eV."}, "notes": ["Charges from +1 to −3 were calculated, in a supercell of 48 atoms whose images lie 11.5 Å apart. There, at one mean-value k-point, away from Γ, VASP relaxed 24 defect structures with PBEsol, and then, with r²SCAN+rVV10, the best at each charge that the defect held. A relaxation stops, often at its first step in the second functional, once it is predicted to gain under 4 meV more in the first or 8 meV in the second, and that gain is counted. One that runs out of steps may have up to 50 meV left. The size correction (after Kumagai and Oba) uses a static permittivity of 13.6 to 13.8 by axis.", "The remaining notes are on the crystal's structure and ground state.", "Without spin–orbit coupling, a narrow gap in r²SCAN+rVV10 of a compound of Sb, Te, Hg or Tl can be too wide as well as too narrow.", "With spin–orbit coupling a gap in r²SCAN+rVV10 is usually too narrow, so it needn't be nearer the real one than the gap without."], "caution": "Some of these results are doubtful; see the notes after them.", "structure": {"cell": {"a": 4.338, "c": 21.234}, "sites": [["Ga", "3a", 0, 0, 0], ["Al", "3a", 0, 0, 0.4997], ["Sb", "3a", 0, 0, 0.1246], ["Sb", "3a", 0, 0, 0.6253]], "relaxed_in": "r²SCAN+rVV10", "starting_structure": "a calculated one from the Materials Project"}, "values": {"host_band_gap_eV": 1.05, "stable_charges": [0, -1, -2, -3], "transition_levels": [{"charges": "0/-1", "above_valence_band_eV": null, "below_conduction_band_eV": null}, {"charges": "-1/-2", "above_valence_band_eV": null, "below_conduction_band_eV": null}, {"charges": "-2/-3", "above_valence_band_eV": null, "below_conduction_band_eV": null}]}, "ground_state": {"method": "r²SCAN+rVV10", "program": "our DFT code", "energy_above_hull_meV_per_atom": 3, "magnetic_order": "none"}, "notes_on_the_results": {"notes": ["VASP then ran HSE06 on six of the defect's structures and on the perfect cell, with the atoms held. Those are the states that were stable in r²SCAN or might become so, and the hybrid hasn't tested any other charge. The valence-band top is the perfect cell's highest level, moved by r²SCAN's step from its k-point to the true top, and the gap of 1.0 eV is HSE06's by our DFT code. These values leave out spin–orbit coupling, which narrows the ground state's gap by 0.21 eV.", "A carrier is widely spread in the hybrid. In so small a cell its exchange with itself and the size correction then make its level too deep, so that isn't settled. In our tests such acceptors came out 0.15 to 0.35 eV deeper than measured.", "As the Fermi level rises through the gap, the defect's charge goes from 0 to −1, then −2, then −3. (0/−1) isn't settled, and came out 0.26 eV above the valence-band top and 0.79 eV below the conduction-band bottom. (−1/−2) isn't settled, and came out 0.61 eV above the valence-band top and 0.44 eV below the conduction-band bottom. (−2/−3) isn't settled, and came out 0.85 eV above the valence-band top and 0.19 eV below the conduction-band bottom. No positive state was found to be stable in the gap (though +1 misses by under 0.01 eV).", "Counting from the valence-band top, the study from r²SCAN+rVV10's energies, in the same gap, has (0/−1) shallow, about 0.025 eV from the valence-band top by a hydrogen-like model; (−1/−2) at 0.50 eV; (−2/−3) at 0.71 eV.", "At a charge of −3, its 4 nearest Sb (at first 2.66 Å away) move about 0.35 Å inwards. At a charge of −2, with one unpaired electron and 34% of the atoms' spin on two Sb, its 4 nearest Sb (at first 2.66 Å away) move about 0.35 Å inwards. At a charge of −1, its 4 nearest Sb (at first 2.66 Å away) move about 0.35 Å inwards. At a charge of 0, with one unpaired electron and 61% of the atoms' spin on four Sb, its 4 nearest Sb (at first 2.66 Å away) move about 0.4 Å inwards.", "At a charge of 0, −1 and −2 a carrier has a wide orbital, which in so small a cell gains up to 0.09 eV too much by exchange with itself, so it may be bound that much less.", "At a charge of −1 or above, the vacancy's holes can bond the anions around it in many ways. So further starting structures brought those anions together, or moved one towards the empty site. The most promising new structures, if any, were also relaxed in r²SCAN+rVV10, and count where it finds them clearly lower. A still lower one isn't ruled out. That near the conduction-band bottom, and at so high a charge, (−2/−3) may not lie in the gap at all, given the error of the correction for the cell's size."]}, "run_times": {"this_property": ["Our DFT code, r²SCAN single point, 2 runs (4 atoms): 5 s (108 k-points) and 8 s (392 k-points) on 4 vCPUs (AMD EPYC).", "Our DFT code, r²SCAN single point with band energies, 4 runs (4 atoms, 196 k-points): from 6 s (bands at 4 k-points) to 12 s (bands at 98 k-points) on 4 vCPUs, summing to 32 s.", "Our DFT code, HSE06 single point with band energies (4 atoms, 108 k-points, bands at 1 k-point): 20 s on 16 vCPUs (AMD EPYC).", "Our DFT code, r²SCAN DFPT Γ-point phonons, permittivity and Born charges with their ground state (4 atoms, 392 k-points, further k-points of its own for the field's response): 2.6 min on 4 vCPUs (Intel Xeon 6975P-C).", "pydefect, finite-size charge corrections, 29 runs: 2 to 4 s each on 4 vCPUs, summing to 75 s.", "Its runs, timed or not, include those on the perfect crystal, and the semilocal search for the defect's structures."]}}